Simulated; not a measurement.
{"formula": "NaHF2", "space_group": "R-3m", "property": "electric field gradients and quadrupole couplings", "method": {"name": "r²SCAN", "program": "dft", "known_error": "In our tests on 74 crystals, 83 quadrupole couplings of various elements lay typically 10% from the measured ones, and within 25% four times in five, though small ones can be far off."}, "notes": ["The gradients are for atoms at rest. Vzz is the tensor's principal value of largest size. A coupling is the size of eQVzz/h, for the isotope's tabulated quadrupole moment Q (Stone, IAEA, INDC(NDS)-0833, 2021).", "Our tests had no ²H.", "The remaining notes are on the crystal's structure and ground state.", "The gap of a halide in r²SCAN is typically 25 to 35% too narrow, by our tests."], "values": {"sites": {"Na": {"Vzz_1e21_V_per_m2": 0.48, "asymmetry": 0.0, "Vzz_axis": "along c", "isotope": "23Na", "quadrupole_coupling_size_MHz": 1.21, "highest_NQR_line_MHz": 0.605}, "H": {"Vzz_1e21_V_per_m2": 0.85, "asymmetry": 0.0, "isotope": "2H", "quadrupole_coupling_size_MHz": 0.058, "highest_NQR_line_MHz": 0.044}, "F": {"Vzz_1e21_V_per_m2": 10.3, "asymmetry": 0.0}}}, "structure": {"cell": {"a": 3.427, "c": 13.712}, "sites": [["Na", "3a", 0, 0, 0], ["H", "3b", 0, 0, 0.5], ["F", "6c", 0, 0, 0.4172]], "relaxed_in": "r²SCAN", "starting_structure": "a measured one, of the deuterated compound, from the Crystallography Open Database"}, "ground_state": {"method": "r²SCAN", "program": "dft", "energy_above_hull_meV_per_atom": 0, "magnetic_order": "none"}, "run_times": {"this_property": ["r²SCAN single point with electric field gradients (4 atoms, 864 k-points): 3 s on 4 vCPUs (AMD EPYC)."]}}